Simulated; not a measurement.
{"formula": "CaCd2IrO6", "space_group": "P2_1/c", "property": "electric field gradients and quadrupole couplings", "method": {"name": "r²SCAN", "program": "dft", "known_error": "These runs use the DFT code's usual PAW data, as the ground state did."}, "notes": ["The gradients are for atoms at rest. Vzz is the tensor's principal value of largest size. A coupling is the size of eQVzz/h, for the isotope's tabulated quadrupole moment Q (Stone, IAEA, INDC(NDS)-0833, 2021). A site's number counts its element's sites in the structure's order.", "Spin–orbit coupling is left out, which can move the gradients at and beside Ir. In our tests it moved some heavy elements' by next to nothing, and Bi's in Bi₂Se₃ by over half.", "The gradients are those of the magnetic state, whose order, uneven filling of the orbitals or slight distortion can give a site a gradient or an asymmetry that the structure's symmetry forbids. Where it makes a site's atoms differ, the largest is given. An NQR line leaves out the hyperfine field of that order, which would split it.", "The gradient at Ir depends on how its open d shell is filled, which spin–orbit coupling, left out here, can change. In our tests on four salts of Fe with nearly degenerate d orbitals, the splittings were mostly 1.6 to 3 times too large.", "The remaining notes are on the crystal's structure and ground state.", "With spin–orbit coupling a gap in r²SCAN is usually too narrow, so it needn't be nearer the real one than the gap without.", "The magnetic orders were compared without spin–orbit coupling, which is strong on Ir, and can change which is lowest.", "r²SCAN can choose the wrong magnetic order, or give one to a crystal that really has none."], "caution": "Some of these results are doubtful; see the notes after them.", "structure": {"cell": {"a": 5.536, "b": 5.671, "c": 9.713, "beta": 124.35}, "sites": [["Ca", "2a", 0, 0, 0], ["Cd", "4e", 0.2481, 0.0452, 0.743], ["Ir", "2d", 0.5, 0, 0.5], ["O", "4e", 0.1606, 0.075, 0.2759], ["O", "4e", 0.2591, 0.6672, 0.0488], ["O", "4e", 0.4202, 0.2182, 0.0784]], "relaxed_in": "r²SCAN", "starting_structure": "a calculated one from the Alexandria database"}, "values": {"sites": {"Ca": {"Vzz_1e21_V_per_m2": 2.48, "asymmetry": 0.86, "isotope": "43Ca", "quadrupole_coupling_size_MHz": 2.44, "highest_NQR_line_MHz": 0.482}, "Cd": {"Vzz_1e21_V_per_m2": -8.71, "asymmetry": 0.35}, "Ir": {"Vzz_1e21_V_per_m2": -10.5, "asymmetry": 0.88, "Vzz_axis": "towards a neighbouring O", "isotope": "191Ir", "quadrupole_coupling_size_MHz": 207, "highest_NQR_line_MHz": 116}, "O1": {"Vzz_1e21_V_per_m2": 7.12, "asymmetry": 0.83, "isotope": "17O", "quadrupole_coupling_size_MHz": 4.41, "highest_NQR_line_MHz": 1.2}, "O2": {"Vzz_1e21_V_per_m2": 5.23, "asymmetry": 0.33, "isotope": "17O", "quadrupole_coupling_size_MHz": 3.24, "highest_NQR_line_MHz": 0.951}, "O3": {"Vzz_1e21_V_per_m2": 7.02, "asymmetry": 0.04, "isotope": "17O", "quadrupole_coupling_size_MHz": 4.35, "highest_NQR_line_MHz": 1.3}}}, "ground_state": {"method": "r²SCAN", "program": "dft", "energy_above_hull_meV_per_atom": 17, "magnetic_order": "antiferromagnetic"}, "notes_on_the_results": {"notes": ["By Löwdin's projections in the DFT code, Ir's d orbitals hold 6.51 electrons, and dxy + dx²−y² − (dxz + dyz)/2 − dz² is +0.02, with z along the axis of Vzz. These counts move charge from anions to cations, so they compare only between sites with like neighbours, and to about 0.03 electron. A positive imbalance makes Vzz more positive, but uneven p orbitals, which aren't counted, often outweigh it.", "The gradient at Ir is less sure than the known error says.", "Where the asymmetry is near 1, Vzz's sign and axis say little.", "The remaining notes are on the crystal's structure and ground state.", "The ground state's band edges weren't searched for again with spin–orbit coupling, so its gap with that may be too wide.", "Without a U, the gap in r²SCAN of a compound with moments on an open d shell can be several times too narrow."]}, "run_times": {"this_property": ["r²SCAN single point with electric field gradients (40 atoms, 80 k-points, spin-polarised): 37 s on 16 vCPUs (Intel Xeon).", "r²SCAN single point (40 atoms, 80 k-points, spin-polarised): 67 s on 16 vCPUs (Intel Xeon).", "Together these used 28 vCPU-minutes."]}}